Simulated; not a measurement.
{"formula": "GaAlP2", "space_group": "I-42d", "property": "point defect", "of": {"defect": "interstitial P"}, "method": {"name": "HSE06 supercell at one k-point, with the atoms held where r²SCAN left them after a search in PBEsol, and corrected for its size", "program": "VASP 6.6.1, with our DFT code for the band gap and the permittivities, and pydefect 0.10.1 for the correction", "known_error": "This sort of defect wasn't checked systematically, but donors' levels deeper than 0.1 eV were 0.3 eV from measured ones on average, and anion vacancies' 0.5 eV."}, "notes": ["VASP then ran HSE06 on six of the defect's structures and on the perfect cell, with the atoms held. Those are the states that were stable in r²SCAN or might become so, and the hybrid hasn't tested any other charge. The valence-band top is the perfect cell's highest level, moved by r²SCAN's step from its k-point to the true top, and the gap of 2.3 eV is HSE06's by our DFT code.", "Each charge's spin was chosen at a k-point that splits degenerate levels, and in PBEsol unless another came close there, so a higher one may be the true one. Only its likeliest places were calculated, so a lower one may have been missed. Only the nearest neighbours are listed, so longer bonds may be left out.", "The remaining notes are on the crystal's structure and ground state.", "The gap in r²SCAN is typically 20 to 30% too narrow, by our tests."], "caution": "Some of these results are doubtful; see the notes after them.", "structure": {"cell": {"a": 5.465, "c": 10.935}, "sites": [["Ga", "4a", 0, 0, 0], ["Al", "4b", 0, 0, 0.5], ["P", "8d", 0.2496, 0.25, 0.125]], "relaxed_in": "r²SCAN", "starting_structure": "a calculated one from the Alexandria database"}, "values": {"host_band_gap_eV": 2.28, "stable_charges": [3, 1, 0, -1], "further_charges_may_be_stable": true, "transition_levels": [{"charges": "+3/+1", "above_valence_band_eV": 0.21, "below_conduction_band_eV": 2.07}, {"charges": "+1/0", "above_valence_band_eV": 0.84, "below_conduction_band_eV": 1.44}, {"charges": "0/-1", "above_valence_band_eV": 1.37, "below_conduction_band_eV": 0.92}]}, "ground_state": {"method": "r²SCAN", "program": "our DFT code", "energy_above_hull_meV_per_atom": 4, "magnetic_order": "none"}, "notes_on_the_results": {"notes": ["Charges from +3 to −3 were calculated, in a supercell of 48 atoms whose images lie 10.2 Å apart. There, at one mean-value k-point, away from Γ, VASP relaxed 24 defect structures with PBEsol, and then, with r²SCAN, the best at each charge that the defect held. A relaxation stops, often at its first step in the second functional, once it is predicted to gain under 4 meV more in the first or 8 meV in the second, and that gain is counted. One that runs out of steps may have up to 50 meV left. The size correction (after Kumagai and Oba) uses a static permittivity of 10.4.", "As the Fermi level rises through the gap, the defect's charge goes from +3 to +1, then 0, then −1. (+3/+1) lies 0.21 eV above the valence-band top and 2.07 eV below the conduction-band bottom. It takes more than one electron at once, but there the charge +2 lies 0.00 eV higher, so near that a negative U isn't shown. (+1/0) lies 0.84 eV above the valence-band top and 1.44 eV below the conduction-band bottom. (0/−1) lies 1.37 eV above the valence-band top and 0.92 eV below the conduction-band bottom.", "Counting from the valence-band top, the study from r²SCAN's energies, in the same gap, has (+3/+2) at 0.15 eV; (+2/+1) at 0.21 eV; (+1/0) at 0.83 eV; (0/−1) at 1.36 eV.", "At a charge of −1, it has 1 P at 2.19 Å, 2 Al at 2.24 to 2.37 Å and 1 Ga at 2.43 Å, and one P atom has moved 1.2 Å away from it. At a charge of 0, with one unpaired electron and 71% of the atoms' spin on two P, it has 1 P at 2.10 Å, 2 Al at 2.29 to 2.43 Å and 1 Ga at 2.45 Å, and one P atom has moved 1.2 Å away from it. At a charge of +1, it has 3 P at 2.26 to 2.35 Å, 2 Al at 2.46 Å and 1 Ga at 2.50 Å. At a charge of +3, it has 4 P at 2.30 to 2.33 Å.", "That near the valence-band top, and at so high a charge, (+3/+1) may not lie in the gap at all, given the error of the correction for the cell's size. The search stops at a charge of +3, though the defect has more electrons to lose. So a level may be missing where the Fermi level is low.", "Another form of this crystal is 1 meV per atom lower, so this one may be unstable to a distortion that this supercell can't hold."]}, "run_times": {"this_property": ["Our DFT code, r²SCAN single point (8 atoms, 75 k-points): 6 s on 4 vCPUs (AMD EPYC).", "Our DFT code, HSE06 single point with band energies (8 atoms, 75 k-points, bands at 3 k-points): 28 s on 16 vCPUs (AMD EPYC).", "Our DFT code, r²SCAN single point with band energies (8 atoms, 147 k-points, bands at 4 k-points): 9 s on 4 vCPUs (AMD EPYC).", "Our DFT code, r²SCAN DFPT Γ-point phonons, permittivity and Born charges with their ground state (8 atoms, 5×5×5 k-mesh, further k-points of its own for the field's response): 27 s on 16 vCPUs (AMD EPYC).", "pydefect, finite-size charge corrections, 37 runs: 2 to 3 s each on 4 vCPUs (AMD EPYC), summing to 77 s.", "Its runs, timed or not, include those on the perfect crystal, and the semilocal search for the defect's structures."]}}